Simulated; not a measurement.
{"formula": "KNaSmTaO5", "space_group": "P4/nmm", "property": "quasiparticle band gap", "method": {"name": "G₀W₀ from r²SCAN, without phonons or spin–orbit coupling, but for the values that name the coupling", "program": "our DFT code", "known_error": "In our tests on 47 oxides of early transition metals, G₀W₀ from r²SCAN was nearly always too wide: by 0.3 eV on average against ten band gaps, and by 1.2 against 37 edges of absorption. With Ti, V or Cr that is probably partly because our basis is incomplete."}, "notes": ["The 4f electrons of Sm are held in the core, so this is the gap between the other bands, and any 4f level inside it is missed. There is no harder PAW file with that core, so every run has the usual one for Sm.", "Spin–orbit coupling on Ta can narrow the gap by tenths of an eV or more where its p or d states form a band edge, above all a degenerate one.", "Excitons absorb light below this gap: by some tens of meV in a covalent semiconductor, by up to several tenths of an eV in an oxide, and by 1 to 4 eV where molecular ions or separate groups, such as NO₂⁻ or VO₄³⁻, hold them.", "Our DFT code gives the quasiparticle levels, and our own scripts extrapolate them in plane waves and k-points and interpolate them onto a denser mesh of k-points.", "Coordinates of k are in the reciprocal axes of the conventional cell.", "The remaining notes are on the crystal's structure and ground state.", "Sm is calculated as trivalent, with its 4f electrons held in the core, so their moment and levels are left out. Its PAW file is pslibrary's, regenerated with an added f projector that was set by agreement with VASP.", "Sm's empty 4f level may really lie below the conduction band, and narrow the gap.", "The ground state's values with spin–orbit coupling are our DFT code's without it, plus the changes that VASP finds in r²SCAN, since our DFT code can't add it with our PAW files that hold 4f electrons in the core."], "values": {"band_gap_eV": 5.85, "gap_type": "direct, or nearly so", "valence_top_at": "Z", "conduction_bottom_at": "Z", "least_direct_gap_eV": 5.85, "numerical_error_eV": 0.1, "quasiparticle_weight_at_valence_top": 0.77, "quasiparticle_weight_at_conduction_bottom": 0.84, "gap_between_the_same_states_in_r²SCAN_eV": 4.05, "gap_between_the_same_states_with_bare_exchange_eV": 13.3, "band_gap_with_spin_orbit_eV": 5.85, "least_direct_gap_with_spin_orbit_eV": 5.85}, "structure": {"origin_choice": 2, "cell": {"a": 5.691, "c": 8.226}, "sites": [["K", "2a", 0.75, 0.25, 0], ["Na", "2c", 0.25, 0.25, 0.2411], ["Sm", "2b", 0.75, 0.25, 0.5], ["Ta", "2c", 0.25, 0.25, 0.7407], ["O", "2c", 0.25, 0.25, 0.9649], ["O", "8j", 0.0187, 0.0187, 0.6693]], "relaxed_in": "r²SCAN", "starting_structure": "a calculated one from the Materials Project"}, "ground_state": {"method": "r²SCAN", "program": "our DFT code", "energy_above_hull_meV_per_atom": 0, "band_gap_eV": 4.05, "band_gap_with_spin_orbit_eV": 4.04, "magnetic_order_without_4f_moments": "none"}, "notes_on_the_results": {"notes": ["Other k-points, in another valley or along a flat band, lie so near an edge in energy that whether the gap is direct is too close to tell. Taken at face value, the valence band is 0.01 eV lower at Γ than at Z, and the conduction band is 0.05 eV higher at a point near k = (0, 0, 0.17) than at Z.", "On 32 k-points, with the screening and the empty bands cut off at 100 eV, G₀W₀'s gap is an unconverged 5.34 eV. Extrapolating the mesh, from 8 and 32 points, changes that by 0.00 eV. Extrapolating the basis, by runs with harder PAW files and cutoffs of up to 260 eV on a coarser mesh, and by a remainder that is fitted to higher cutoffs in small cells, changes it by +0.51 eV. The numerical error is about ±0.10 eV, mostly from the basis.", "Spin–orbit coupling doesn't change the gap in VASP's r²SCAN on this structure, and so is taken not to change G₀W₀'s. That is only an estimate. The least direct gap with it is estimated in the same way. The coupling can't be added in our DFT code, since our PAW files with 4f electrons in the core are only scalar-relativistic."]}, "run_times": {"this_property": ["Our DFT code, G₀W₀@r²SCAN quasiparticle energies with their ground state, 4 runs (18 atoms): from 9 s (2 k-points, 677 bands, 100 eV screening cutoff) to 42 s (8 k-points, 677 bands, 100 eV screening cutoff) on 4 vCPUs, summing to 1.7 min.", "Our DFT code, G₀W₀@r²SCAN quasiparticle energies with their ground state, 2 runs (18 atoms): 54 s (2 k-points, 2,623 bands, 260 eV screening cutoff) and 84 s (32 k-points, 677 bands, 100 eV screening cutoff) on 16 vCPUs (Intel Xeon).", "Our DFT code, r²SCAN single point with band energies (18 atoms, 36 k-points, bands at 3 k-points): 11 s on 4 vCPUs (Intel Xeon).", "Together these used 44 vCPU-minutes."]}}